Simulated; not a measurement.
{"formula": "LiPbScO4", "space_group": "Imma", "property": "spin–orbit splittings at the band edges", "method": {"name": "r²SCAN with spin–orbit coupling", "program": "dft", "known_error": "In our tests on 11 semiconductors with no atom heavier than tellurium, r²SCAN's split-off energies were typically 5% under the measured ones (in Carrier and Wei, arXiv:cond-mat/0403409), while its gaps are usually too narrow, and its spin splittings have had only one test against measurement (Sakano et al., arXiv:1205.3005)."}, "notes": ["The bands, and so the gap, were made self-consistent with spin–orbit coupling, with no atom moved.", "The crystal has an inversion, which with time reversal keeps every level twofold, so no band's spins are split.", "The remaining notes are on the crystal's structure and ground state.", "The gap in r²SCAN is typically 20 to 30% too narrow, by our tests."], "values": {"r²SCAN_gap_without_the_coupling_eV": 1.74, "r²SCAN_gap_with_the_coupling_eV": 1.75, "valence_top_at": "Γ", "conduction_bottom_at": "Γ", "valence_spin_splitting_meV": 0, "valence_spin_splitting_coefficient_α_eV_Å": 0, "conduction_spin_splitting_meV": 0, "conduction_spin_splitting_coefficient_α_eV_Å": 0}, "structure": {"cell": {"a": 6.287, "b": 6.497, "c": 8.975}, "sites": [["Li", "4e", 0, 0.25, 0.6305], ["Pb", "4a", 0, 0, 0], ["Sc", "4c", 0.25, 0.25, 0.25], ["O", "8h", 0, 0.0312, 0.2408], ["O", "8i", 0.2359, 0.25, 0.0098]], "relaxed_in": "r²SCAN", "starting_structure": "a calculated one from the Alexandria database"}, "ground_state": {"method": "r²SCAN", "program": "dft", "energy_above_hull_meV_per_atom": 62, "magnetic_order": "none"}, "notes_on_the_results": {"notes": ["Without the coupling, neither edge is a threefold level that lies clear of the other bands, so no split-off energy is given."]}, "run_times": {"this_property": ["r²SCAN+SOC single point with band energies (14 atoms, 48 k-points, with a search for the band edges over many further k-points): 9 s on 16 vCPUs (Intel Xeon)."]}}